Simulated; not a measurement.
{"series": "Loss of Cl from MoClₙ(NH2)₅₋ₙ as a radical, in the gas", "what_changes": "the number of Cl ligands, n", "about": "These values are gathered from the members' own records, and the series may have further members that aren't given here. A pair of members is compared in the methods that have both. The methods disagree on it if two put it in opposite orders, each by more than any stated margin, and it's otherwise too close to tell if one is within that margin. Signs are counted likewise. A percentage is null where the mean size is within the margin. Agreement between methods doesn't show that they're right.", "quantities": [{"quantity": "the reaction's enthalpy at 298 K, in kJ/mol", "methods_and_checks": ["Single points, in Gaussian bases, on PBE0-D3(BJ) structures, with shared vibrational and spin–orbit terms. CCSD(T) is in a triple-zeta basis, with MP2's correction to quadruple zeta. A member may never have been made. The check that follows covers only the members that are marked as within it. On 30 measured transition metals' bond enthalpies (nearly all to F, Cl or methyl, and none of them to Zr or Hf), ωB97M-V is off by a mean of 18 kJ/mol (4.8%), and passes the marks that were set beforehand."], "members": [{"member": "MoCl(NH2)4", "note": "It's within the check.", "ωB97M-V": 319.9, "PBE0-D3(BJ)": 338.3, "r²SCAN-D4": 370.1, "ωB97M(2)": 326.7, "CCSD(T)": 329.8}, {"member": "MoCl2(NH2)3", "note": "It's within the check. In ωB97M-V the singlet of MoCl(NH2)3 is only 9 kJ/mol higher, which is too little to be sure of its spin.", "ωB97M-V": 317.9, "PBE0-D3(BJ)": 327.5, "r²SCAN-D4": 347.2, "ωB97M(2)": 333.8, "CCSD(T)": 327.3}, {"member": "MoCl3(NH2)2", "note": "It's within the check.", "ωB97M-V": 271.1, "PBE0-D3(BJ)": 283.2, "r²SCAN-D4": 305.9, "ωB97M(2)": 290.6, "CCSD(T)": 281.5}, {"member": "MoCl4(NH2)", "note": "It's within the check.", "ωB97M-V": 229.4, "PBE0-D3(BJ)": 245.5, "r²SCAN-D4": 269.1, "ωB97M(2)": 249.9, "CCSD(T)": 239.8}, {"member": "MoCl5", "note": "It's within the check.", "ωB97M-V": 165.0, "PBE0-D3(BJ)": 181.7, "r²SCAN-D4": 204.3, "ωB97M(2)": 185.4, "CCSD(T)": 174.6}], "agreement": {"margin": 4.0, "all methods": {"on_each_member's_sign": {"agree": 5, "disagree": 0}, "on_each_pair's_order": {"agree": 9, "disagree": 1}}, "PBE0-D3(BJ) against ωB97M-V": {"on_each_member's_sign": {"agree": 5, "disagree": 0}, "on_each_pair's_order": {"agree": 9, "disagree": 0, "too_close_to_tell": 1}, "mean_difference": 14.6, "mean_absolute_difference_as_percent_of_the_mean_size": 5.6, "mean_absolute_difference_in_changes_between_members_as_percent_of_their_mean_size": 5.6}, "r²SCAN-D4 against ωB97M-V": {"on_each_member's_sign": {"agree": 5, "disagree": 0}, "on_each_pair's_order": {"agree": 9, "disagree": 0, "too_close_to_tell": 1}, "mean_difference": 38.7, "mean_absolute_difference_as_percent_of_the_mean_size": 14.8, "mean_absolute_difference_in_changes_between_members_as_percent_of_their_mean_size": 11.7}, "ωB97M(2) against ωB97M-V": {"on_each_member's_sign": {"agree": 5, "disagree": 0}, "on_each_pair's_order": {"agree": 9, "disagree": 0, "too_close_to_tell": 1}, "mean_difference": 16.6, "mean_absolute_difference_as_percent_of_the_mean_size": 6.4, "mean_absolute_difference_in_changes_between_members_as_percent_of_their_mean_size": 8.0}, "CCSD(T) against ωB97M-V": {"on_each_member's_sign": {"agree": 5, "disagree": 0}, "on_each_pair's_order": {"agree": 9, "disagree": 0, "too_close_to_tell": 1}, "mean_difference": 9.94, "mean_absolute_difference_as_percent_of_the_mean_size": 3.8, "mean_absolute_difference_in_changes_between_members_as_percent_of_their_mean_size": 0.7}}}, {"quantity": "the length of the bond that breaks, in Å", "methods_and_checks": ["Relaxed in PBE0-D3(BJ), in the DFT code. On 33 measured gas-phase bond lengths, PBE0-D3(BJ) is off by a mean of 0.009 Å (0.5%), and passes the marks that were set beforehand."], "members": [{"member": "MoCl(NH2)4", "PBE0-D3(BJ)": 2.374}, {"member": "MoCl2(NH2)3", "PBE0-D3(BJ)": 2.335}, {"member": "MoCl3(NH2)2", "PBE0-D3(BJ)": 2.305}, {"member": "MoCl4(NH2)", "PBE0-D3(BJ)": 2.306}, {"member": "MoCl5", "PBE0-D3(BJ)": 2.291}]}]}